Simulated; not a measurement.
{"formula": "WRh3Pt", "space_group": "P-1", "property": "plasma frequency and Fermi velocity", "method": {"name": "r²SCAN", "program": "The DFT code and BoltzTraP2 26.3.1", "known_error": "In our tests on 28 metals, its plasma frequencies missed the measured ones by 13% in the median and were mostly too high, most of all in the magnets Fe and FeSn, at 1.7 and 2.6 times the measured."}, "notes": ["BoltzTraP2 interpolated the bands from 5482 irreducible k-points. The sums over the Fermi surface are at 300 K, without spin–orbit coupling. The plasma frequency is Drude's, unscreened. All electrons are taken to have one mean free path λ, which isn't calculated. Correlations that make electrons heavier are left out."], "values": {"plasma_frequency_eV": 4.05, "rms_fermi_velocity_1e5_m_per_s": 3.1, "resistivity_times_mean_free_path_1e-16_ohm_m2": 10.0, "lowest_plasma_frequency_eV": 3.49, "highest_plasma_frequency_eV": 4.6, "resistivity_times_mean_free_path_along_best_axis_1e-16_ohm_m2": 8.09, "resistivity_times_mean_free_path_along_worst_axis_1e-16_ohm_m2": 12.7}, "structure": {"cell": {"a": 4.729, "b": 5.445, "c": 6.124, "alpha": 102.81, "beta": 97.5, "gamma": 106.99}, "sites": [["W", "2i", 0.1089, 0.4452, 0.2078], ["Rh", "2i", 0.0912, 0.9397, 0.1945], ["Rh", "2i", 0.2979, 0.3544, 0.6022], ["Rh", "2i", 0.4807, 0.7372, 0.9937], ["Pt", "2i", 0.2946, 0.8488, 0.6029]], "relaxed_in": "r²SCAN", "starting_structure": "a calculated one from the Alexandria database"}, "ground_state": {"method": "r²SCAN", "program": "dft", "energy_above_hull_meV_per_atom": 78, "magnetic_order": "none"}, "notes_on_the_results": {"notes": ["The plasma frequency is 4.60 eV at 16° from b, 3.98 at 20° from the normal to the bc plane and 3.49 at 19° from c, with a root mean square of 4.05. On their own k-mesh, these sums have 0.94 states per eV and atom at the Fermi level.", "The resistivity times λ is 8.09 × 10⁻¹⁶ Ω m² at 19° from b, 10.3 at 25° from the normal to the bc plane and 12.7 at 16° from [11−1], with a harmonic mean of 10.0."]}, "run_times": {"this_property": ["r²SCAN single point with band energies, 13 runs (10 atoms, 336 k-points): from 18 s (bands at 976 k-points) to 73 s (bands at 914 k-points) on 16 vCPUs, summing to 8.1 min.", "BoltzTraP2, band interpolation and Boltzmann transport, 3 runs (10 atoms, 9 bands): from 3 s (282 irreducible k-points) to 19 s (1,951 irreducible k-points) on 4 vCPUs (AMD EPYC), summing to 26 s.", "BoltzTraP2, band interpolation and Boltzmann transport (10 atoms, 9 bands, 5,482 irreducible k-points): 57 s on 32 vCPUs (AMD EPYC).", "Together these used 2.7 vCPU-hours."]}}